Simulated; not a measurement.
{"series": "The resistance of the Σ5 (210)[001] symmetric tilt boundary in cubic conductors", "what_changes": "the conductor, and with it any crystal structure and the boundary's lowest form, such as which element lies on its plane", "about": "These values are gathered from the members' own records, and the series may have further members that aren't given here. A pair of members is compared in the methods that have both. The methods disagree on it if two put it in opposite orders, each by more than any stated margin, and it's otherwise too close to tell if one is within that margin. Signs are counted likewise. A percentage is null where the mean size is within the margin. Agreement between methods doesn't show that they're right.", "quantities": [{"quantity": "the specific resistance at 300 K, in fΩ m²", "methods_and_checks": [{"for": ["Cu (fcc)", "Ag (fcc)", "Al (fcc)", "Mo (bcc)", "Nb (bcc)", "Rh (fcc)"], "about": "Landauer transmission from plane-wave DFT, in r²SCAN, PBEsol and LAK (the meta-GGA of Lebeda, Aschebrock and Kümmel), across one flat, ordered boundary that r²SCAN relaxed from potentials' proposals. The resistance leaves out the perfect crystals' ballistic one. This method missed its lab check. As a share of what measured polycrystals show for each boundary crossed, which is itself uncertain by up to twofold, the median resistance of clean coincidence boundaries was about 90% in Al, 20% in Cu and 20% in Ni. Against less certain measurements it was about 50% in Au and 80% in Mo. Aluminium's coherent twin resisted 9 times as much as in its one measurement, in each of two programs. Earlier studies by this method missed too, as real boundaries in bulk metals resisted more than the calculated ones."}, {"for": ["Al3Sc (L12)", "NiAl (CsCl type)", "NiSi2 (fluorite)", "RhAl (CsCl type)", "RuAl (CsCl type)", "TiC (rock salt)", "TiN (rock salt)", "ZrN (rock salt)"], "about": "Landauer transmission from plane-wave DFT, in r²SCAN, PBEsol and LAK (the meta-GGA of Lebeda, Aschebrock and Kümmel), across one flat, ordered boundary that r²SCAN relaxed from potentials' proposals. The resistance leaves out the perfect crystals' ballistic one. We found no usable measurement of the resistance of a boundary or fault in such a compound. On elemental metals' clean boundaries this method missed its lab check, as in earlier studies, since real polycrystals resisted up to several times as much."}, {"for": ["Au (fcc)", "Ir (fcc)", "Ta (bcc)", "W (bcc)"], "about": "Landauer transmission from plane-wave DFT, in r²SCAN, PBEsol, LAK (the meta-GGA of Lebeda, Aschebrock and Kümmel) and PBEsol+SOC (with spin–orbit coupling), across one flat, ordered boundary that r²SCAN relaxed from potentials' proposals. The resistance leaves out the perfect crystals' ballistic one. This method missed its lab check. As a share of what measured polycrystals show for each boundary crossed, which is itself uncertain by up to twofold, the median resistance of clean coincidence boundaries was about 90% in Al, 20% in Cu and 20% in Ni. Against less certain measurements it was about 50% in Au and 80% in Mo. Aluminium's coherent twin resisted 9 times as much as in its one measurement, in each of two programs. Earlier studies by this method missed too, as real boundaries in bulk metals resisted more than the calculated ones."}, {"for": ["Co (fcc)", "Ni (fcc)"], "about": "The resistance leaves out the perfect crystals' ballistic one. In a magnet each spin's resistance is found alone, and the two are combined in parallel. This method missed its lab check. As a share of what measured polycrystals show for each boundary crossed, which is itself uncertain by up to twofold, the median resistance of clean coincidence boundaries was about 90% in Al, 20% in Cu and 20% in Ni. Against less certain measurements it was about 50% in Au and 80% in Mo. Aluminium's coherent twin resisted 9 times as much as in its one measurement, in each of two programs. Earlier studies by this method missed too, as real boundaries in bulk metals resisted more than the calculated ones."}, {"for": ["CoAl (CsCl type)"], "about": "The resistance leaves out the perfect crystals' ballistic one. We found no usable measurement of the resistance of a boundary or fault in such a compound. On elemental metals' clean boundaries this method missed its lab check, as in earlier studies, since real polycrystals resisted up to several times as much."}, {"for": ["CoSi2 (fluorite)"], "about": "Landauer transmission from plane-wave DFT, in r²SCAN, PBEsol and LDA, across one flat, ordered boundary that r²SCAN relaxed from potentials' proposals. The resistance leaves out the perfect crystals' ballistic one. We found no usable measurement of the resistance of a boundary or fault in such a compound. On elemental metals' clean boundaries this method missed its lab check, as in earlier studies, since real polycrystals resisted up to several times as much."}, {"for": ["HfN (rock salt)", "IrAl (CsCl type)", "TaC (rock salt)"], "about": "Landauer transmission from plane-wave DFT, in r²SCAN, PBEsol, LAK (the meta-GGA of Lebeda, Aschebrock and Kümmel) and PBEsol+SOC (with spin–orbit coupling), across one flat, ordered boundary that r²SCAN relaxed from potentials' proposals. The resistance leaves out the perfect crystals' ballistic one. We found no usable measurement of the resistance of a boundary or fault in such a compound. On elemental metals' clean boundaries this method missed its lab check, as in earlier studies, since real polycrystals resisted up to several times as much."}, {"for": ["Pd (fcc)", "V (bcc)"], "about": "The resistance leaves out the perfect crystals' ballistic one. This method missed its lab check. As a share of what measured polycrystals show for each boundary crossed, which is itself uncertain by up to twofold, the median resistance of clean coincidence boundaries was about 90% in Al, 20% in Cu and 20% in Ni. Against less certain measurements it was about 50% in Au and 80% in Mo. Aluminium's coherent twin resisted 9 times as much as in its one measurement, in each of two programs. Earlier studies by this method missed too, as real boundaries in bulk metals resisted more than the calculated ones."}, {"for": ["Pt (fcc)"], "about": "The resistance leaves out the perfect crystals' ballistic one. This method missed its lab check. As a share of what measured polycrystals show for each boundary crossed, which is itself uncertain by up to twofold, the median resistance of clean coincidence boundaries was about 90% in Al, 20% in Cu and 20% in Ni. Against less certain measurements it was about 50% in Au and 80% in Mo. Aluminium's coherent twin resisted 9 times as much as in its one measurement, in each of two programs. Earlier studies by this method missed too, as real boundaries in bulk metals resisted more than the calculated ones."}], "members": [{"member": "Cu (fcc)", "r²SCAN": 0.142, "PBEsol": 0.14, "LAK": 0.146}, {"member": "Ag (fcc)", "r²SCAN": 0.189, "PBEsol": 0.208, "LAK": 0.18}, {"member": "Al (fcc)", "r²SCAN": 0.436, "PBEsol": 0.385, "LAK": 0.449}, {"member": "Al3Sc (L12)", "r²SCAN": 1.54, "PBEsol": 1.48, "LAK": 1.57}, {"member": "Au (fcc)", "r²SCAN": 0.259, "PBEsol": 0.28, "LAK": 0.24, "PBEsol+SOC": 0.316}, {"member": "Co (fcc)"}, {"member": "CoAl (CsCl type)"}, {"member": "CoSi2 (fluorite)", "note": "Few or none of the search's random starts led straight to this form, so a lower one may well exist. In PBEsol and LDA: the program warned of lost moment. In PBEsol: the program warned of changed spin.", "r²SCAN": 4.65, "PBEsol": 4.88, "LDA": 4.75}, {"member": "HfN (rock salt)", "note": "In the transmission's longer slab r²SCAN leaves a force of 0.18 eV/Å on a relaxed atom.", "r²SCAN": 1.05, "PBEsol": 0.898, "LAK": 1.13, "PBEsol+SOC": 0.925}, {"member": "Ir (fcc)", "note": "In the transmission's longer slab r²SCAN leaves a force of 0.10 eV/Å on a relaxed atom.", "r²SCAN": 0.458, "PBEsol": 0.45, "LAK": 0.487, "PBEsol+SOC": 0.498}, {"member": "IrAl (CsCl type)", "note": "In the transmission's longer slab r²SCAN leaves a force of 0.27 eV/Å on a relaxed atom.", "r²SCAN": 10.2, "PBEsol": 8.42, "LAK": 13.9, "PBEsol+SOC": 9.19}, {"member": "Mo (bcc)", "r²SCAN": 0.947, "PBEsol": 0.909, "LAK": 0.991}, {"member": "Nb (bcc)", "r²SCAN": 0.52, "PBEsol": 0.502, "LAK": 0.54}, {"member": "Ni (fcc)"}, {"member": "NiAl (CsCl type)", "r²SCAN": 0.816, "PBEsol": 0.782, "LAK": 0.849}, {"member": "NiSi2 (fluorite)", "note": "Few or none of the search's random starts led straight to this form, so a lower one may well exist.", "r²SCAN": 4.18, "PBEsol": 3.41, "LAK": 4.74}, {"member": "Pd (fcc)"}, {"member": "Pt (fcc)"}, {"member": "Rh (fcc)", "note": "In the transmission's longer slab r²SCAN leaves a force of 0.10 eV/Å on a relaxed atom.", "r²SCAN": 0.309, "PBEsol": 0.318, "LAK": 0.302}, {"member": "RhAl (CsCl type)", "r²SCAN": 3.44, "PBEsol": 3.24, "LAK": 3.84}, {"member": "RuAl (CsCl type)", "note": "In the transmission's longer slab r²SCAN leaves a force of 0.16 eV/Å on a relaxed atom.", "r²SCAN": 1.81, "PBEsol": 1.7, "LAK": 1.94}, {"member": "Ta (bcc)", "note": "Its disturbed atoms lie in separate layers, or spread over more than 9 Å, so it may include a fault beside the named boundary, and its values are those of the whole. The bicrystal in which it was searched was distorted even in its grains' middles, so thicker grains may have another form.", "r²SCAN": 1.23, "PBEsol": 1.15, "LAK": 1.37, "PBEsol+SOC": 1.16}, {"member": "TaC (rock salt)", "note": "In the transmission's longer slab r²SCAN leaves a force of 0.32 eV/Å on a relaxed atom.", "r²SCAN": 2.25, "PBEsol": 2.2, "LAK": 2.32, "PBEsol+SOC": 2.29}, {"member": "TiC (rock salt)", "note": "In the transmission's longer slab r²SCAN leaves a force of 0.13 eV/Å on a relaxed atom.", "r²SCAN": 12.4, "PBEsol": 11.9, "LAK": 12.4}, {"member": "TiN (rock salt)", "note": "In the transmission's longer slab r²SCAN leaves a force of 0.14 eV/Å on a relaxed atom.", "r²SCAN": 1.8, "PBEsol": 1.75, "LAK": 1.87}, {"member": "V (bcc)"}, {"member": "W (bcc)", "note": "In the transmission's longer slab r²SCAN leaves a force of 0.13 eV/Å on a relaxed atom.", "r²SCAN": 1.41, "PBEsol": 1.32, "LAK": 1.59, "PBEsol+SOC": 1.59}, {"member": "ZrN (rock salt)", "note": "In the transmission's longer slab r²SCAN leaves a force of 0.18 eV/Å on a relaxed atom.", "r²SCAN": 1.49, "PBEsol": 1.46, "LAK": 1.53}]}]}